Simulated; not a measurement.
{"formula": "Mn2Si", "space_group": "Pnma", "property": "magnetic moments under pressure", "method": {"name": "r²SCAN, from cells of slightly less and more volume with the shape and atoms relaxed, at 0 K", "program": "dft", "known_error": "In our tests of r²SCAN on three strongly magnetic metals, the net moment's fall with pressure was within 12% of the measured one in two of them, but three times too small in YFe₂, and in 29 crystals whose d ln m/d ln V was 1 or more, another meta-GGA found no magnetic order in half, and typically differed by a factor of two in the rest."}, "notes": ["r²SCAN can give V, Cr or Mn moments that are too large, or that the real metal lacks, and may then make it far too soft. In one test, on ten metals in which a third or more of the atoms were of those elements and had at least 1 μB, three bulk moduli were 24 to 43% below the measured ones, and the rest within 18%.", "The remaining notes are on the crystal's structure and ground state.", "r²SCAN can give a metal moments that are too large, or that the real one lacks, and can choose the wrong order.", "r²SCAN's large moments on Mn made several metals' volumes over 5% too large in our tests."], "structure": {"cell": {"a": 5.061, "b": 3.921, "c": 7.485}, "sites": [["Mn", "4c", 0.0832, 0.25, 0.1885], ["Mn", "4c", 0.154, 0.25, 0.54], ["Si", "4c", 0.2038, 0.25, 0.8619]], "relaxed_in": "r²SCAN", "starting_structure": "a calculated one from the Open Quantum Materials Database"}, "values": {"log_moment_slope_with_log_volume": 1.0, "hydrostatic_bulk_modulus_GPa": 140}, "ground_state": {"method": "r²SCAN", "program": "dft", "energy_above_hull_meV_per_atom": 78, "magnetic_order": "ferromagnetic"}, "notes_on_the_results": {"notes": ["With 2% less and more volume (steps of 0.02 in ln V), and the shape and atoms relaxed, in the same magnetic order, the pressure changes by +2.96 and −2.65 GPa, which is a bulk modulus of 140 GPa. Each 1% of volume changes a by 0.50%, b by 0.16% and c by 0.35%.", "The integral of the spin density's size, which is 2.02 μB per atom, changes by −2.02% when squeezed and by +1.98% when stretched, so d ln m/d ln V is 1.00. The net moment changes by −0.089 and +0.087 μB per formula unit."]}, "run_times": {"this_property": ["r²SCAN relaxation in a fixed cell, 8 runs (12 atoms, 600 k-points, spin-polarised): from 20 s (3 steps) to 79 s (4 steps) on 16 vCPUs, summing to 7.0 min."]}}